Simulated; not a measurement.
{"formula": "CuIrS2", "space_group": "P1", "property": "relaxed structure and formation energy", "method": {"name": "r²SCAN", "program": "dft", "known_error": "On compounds other than oxides and halides in our tests, it missed measured formation enthalpies by 0.06 eV per atom and volumes by 1.6% on average. Its competing phases and elements may have used any of our builds. Put on one zero, their energies agreed within 0.13 meV per atom in nine of ten, but about one magnetic run in fifty ended in another state."}, "notes": ["DFT took every step of the relaxation. No distortion of lower symmetry was looked for, except any that an order of spins or orbitals brings, so the crystal may be unstable against one.", "The values with spin–orbit coupling rest on a further run, with no atom moved. All the others leave it out.", "The hull is built from a list of measured and predicted phases of these elements, in the same method. Most of those were relaxed by a learned potential and then loosely by DFT, which in a few left the potential's cell as it was.", "In our tests the cohesive energies of 22 transition metals missed by 0.4 eV per atom on average, and a compound carries its elements' errors in proportion.", "A label such as Cu1 counts that element's sites, in the structure's order.", "The formation energy is relative to fcc Cu, fcc Ir and orthorhombic S₈.", "Our list of phases has no other structure of this formula, so none was compared.", "r²SCAN puts Cu's and Ag's filled d levels too high, so such a compound's gap is typically 0.6 to 1.1 eV too narrow, and can close."], "caution": "Some of these results are doubtful; see the notes after them.", "values": {"formation_energy_eV_per_atom": -0.345, "energy_above_hull_meV_per_atom": 88, "cohesive_energy_eV_per_atom": 4.58, "band_gap_eV": 0.51, "gap_is_direct": false, "least_direct_gap_eV": 0.91, "density_g_per_cm3": 7.95, "volume_Å3_per_atom": 16.71, "magnetic_order": "none", "formation_energy_with_spin_orbit_eV_per_atom": -0.346, "band_gap_with_spin_orbit_eV": 0.48, "least_direct_gap_with_spin_orbit_eV": 0.85, "dimensions_of_bonding": 3, "is_polar": true, "nearest_neighbours_Å": {"Cu–S": 2.17, "Ir–S": 2.36}, "neighbours": {"Cu1": "4 S (3 at 2.17 to 2.40 and 1 at 2.74 Å), 1 Ir at 2.73 Å and 1 Cu at 2.78 Å [CuS₄, with angles of 86 to 132°]", "Cu2": "4 S (3 at 2.18 to 2.34 and 1 at 3.21 Å), 1 Ir at 2.77 Å and 2 Cu at 2.78 and 3.10 Å [distorted CuS₃ trigonal plane; 3 more S at 3.72 to 3.82 Å]", "Ir1 and Ir2": "6 S at 2.36 to 2.47 Å and 1 Cu at 2.73 to 2.77 Å [IrS₆ octahedron, angles 82 to 101°]", "S1 and S3": "1 Cu at 2.17 to 2.18 Å and 3 Ir at 2.36 to 2.38 Å", "S2": "3 Cu (1 at 2.35, 1 at 2.74 and 1 at 3.21 Å) and 3 Ir (2 at 2.41 and 1 at 2.44 Å)", "S4": "3 Cu (1 at 2.32, 1 at 2.34 and 1 at 2.40 Å) and 3 Ir (1 at 2.39, 1 at 2.43 and 1 at 2.47 Å)"}, "shortest_distances_of_other_pairs_Å": {"Ir–Ir": 3.58}, "lowest_mixture_of_other_formulas": [{"formula": "CuIr2S4", "space_group": "Fd-3m", "share_of_atoms": 0.875, "formation_energy_eV_per_atom": -0.495, "structure_is_from": "the Materials Project"}, {"formula": "Cu", "share_of_atoms": 0.125}], "energy_above_that_mixture_meV_per_atom": 88}, "structure": {"cell": {"a": 3.582, "b": 6.252, "c": 6.351, "alpha": 78.03, "beta": 74.27, "gamma": 89.84}, "sites": [["Cu", "1a", 0, 0, 0], ["Cu", "1a", 0.429, 0.3734, 0.9923], ["Ir", "1a", 0.2049, 0.3995, 0.4388], ["Ir", "1a", 0.6983, 0.8948, 0.4549], ["S", "1a", 0.1105, 0.0285, 0.6414], ["S", "1a", 0.3069, 0.7762, 0.2411], ["S", "1a", 0.6106, 0.5185, 0.6344], ["S", "1a", 0.8103, 0.2604, 0.2337]], "relaxed_in": "r²SCAN", "before_relaxation": {"source": "a calculated one from the Alexandria database", "space_group": "P1", "cell": {"a": 3.62, "b": 6.318, "c": 6.378, "alpha": 77.59, "beta": 74.39, "gamma": 89.73}, "sites": [["Cu", "1a", 0, 0, 0], ["Cu", "1a", 0.4279, 0.3606, 0.9923], ["Ir", "1a", 0.1988, 0.3923, 0.4375], ["Ir", "1a", 0.6905, 0.8868, 0.4571], ["S", "1a", 0.1055, 0.0212, 0.6408], ["S", "1a", 0.2947, 0.7706, 0.247], ["S", "1a", 0.6056, 0.5097, 0.6322], ["S", "1a", 0.8023, 0.2522, 0.2387]]}}, "notes_on_the_results": {"notes": ["With a gap as narrow as this crystal's, r²SCAN can put the wrong valley lowest, as it does in Ge.", "Through its 4 S, each Cu shares a face with 1 Ir, and corners with 6 Cu (Cu–S–Cu 72 to 100°) and 9 Ir. Through its 6 S, each Ir shares a face with 1 Cu, edges with 6 Ir, and corners with 9 Cu.", "No moments survive from a start with parallel spins.", "The band gap is indirect, from a point near k = (0.13, 0.25, 0.6) to a point near k = (0.27, −0.19, 0.27). The least direct gap lies at a point near k = (0.25, 0.21, 0.47). Here k is in the reciprocal axes of the conventional cell."]}, "run_times": {"relaxation_and_ground_state": ["The learned potential PET-MAD, first guess at the structure, which DFT may not use (8 atoms): 12 s on 4 vCPUs (AMD EPYC).", "r²SCAN single point, 3 runs (8 atoms): from 18 s (96 k-points) to 31 s (80 k-points, spin-polarised) on 4 vCPUs (Intel Xeon), summing to 80 s.", "r²SCAN single point, 4 runs (8 atoms): from 10 s (320 k-points) to 19 s (384 k-points) on 16 vCPUs (Intel Xeon), summing to 61 s.", "r²SCAN relaxation, 4 runs (8 atoms): from 12 s (80 k-points, 4 steps) to 44 s (128 k-points, 13 steps) on 16 vCPUs (Intel Xeon), summing to 96 s.", "r²SCAN single point with band energies, 2 runs (8 atoms, 168 k-points): 15 s (bands at 106 k-points) and 18 s (bands at 484 k-points) on 16 vCPUs (Intel Xeon).", "r²SCAN single point with band energies (8 atoms, 168 k-points, bands at 45 k-points): 36 s on 4 vCPUs (Intel Xeon).", "r²SCAN+SOC single point with band energies (8 atoms, 96 k-points, bands at 17 k-points): 15 s on 16 vCPUs (Intel Xeon).", "Together these used 63 vCPU-minutes."]}}